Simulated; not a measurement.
{"material": "Al0.75Sc0.25N with O on 6.25% of the anion sites and compensating vacancies on 2.08% of the cation sites, as a (0001) film at +1% biaxial strain", "series": ["Al0.75Sc0.25N with 3 O on anion sites and 1 cation vacancy, in a cell of 48 formula units, as a film: the strain changes"], "method": "Plane-wave PAW DFT in our DFT code, with static nuclei, in a neutral periodic cell of 48 formula units, Al35Sc12N45O3. Structures were searched with the learned potential PET-MAD, which also proposed the steps, and relaxed on r²SCAN+rVV10's forces at the k-point (¼, ¼, ¼). Values in r²SCAN, PBEsol and LDA are each relaxed again in that functional, on its own lattice, and HSE06's are single points on the r²SCAN+rVV10 structures. Energies, gaps and charges are taken on four k-points that include Γ, after a search for lower electronic states, which also tries spin in the main method, and in the others if the gap is narrow. A gap is between the last filled and the first empty level there, a defect's included. The smooth cutoff is centred at 570 eV, or 510 eV in HSE06. The film is a bulk cell with no surfaces, whose plane is held at this strain from the same composition's stress-free wurtzite phase (positive is tensile). Its height is free. The cations are in one fixed quasi-random arrangement. Coordinations are Hoppe's effective ones, with their weighted bond lengths. PET-MAD tried each compensating vacancy or guest anion on each site in turn, separately in each stress-free phase. The layered structure is the wurtzite's own cell, relaxed with each column's mean buckling held at zero, so it needn't be a minimum. Two cells' levels are lined up by the mean electrostatic potential at their N atoms. There is no vibrational, surface or interface energy.", "known_errors": ["The checks against measurements give mean differences, for r²SCAN+rVV10 unless another method is named. Our marks were set beforehand. A value's is in brackets, and changes between compositions or stresses have to be within 50% of their size, with 80% going the right way.", "The lattice constant a, against AlScN and GaScN films: 0.8% off on 13 values (mark 1%); the changes are 31% off; 9 of 9 go the right way. This met our marks.", "The ratio c/a, against AlScN, AlBN, GaScN and ZnMgO films: 0.9% off on 20 values (mark 1.5%); the changes are 33% off; 12 of 12 go the right way. This met our marks.", "The HSE06 gap, against AlScN, AlBN, AlYN and ZnMgO films: 12% off on 13 values (mark 10%); the changes are 39% off; 7 of 8 go the right way. This missed our marks.", "The dopant's share past which rock salt is lower than wurtzite, against where it first appears in films: 33% off on 4 values (mark 25%). This missed our marks. It's 49% against 35 to 40% in AlScN, 37% against 58% in ZnMgO, and 19% against 30% in AlCrN.", "Other dopants weren't checked, nor the effects of vacancies or strain.", "VASP's r²SCAN+rVV10 differs by 1% on 7 energies (of 339 meV per formula unit on average).", "In undoped crystals, on 33 energies (of 350 meV per formula unit on average), the differences from the RPA are 3% for r²SCAN+rVV10, 5% for r²SCAN, 9% for PBEsol, 6% for LDA and 4% for HSE06.", "A doped cell's stress-free phases are searched twice, the second time harder. So a lower form may remain.", "Another quasi-random arrangement of the dopants changed 36 energies between phases by 5% on average, and 27 meV per formula unit at most."], "energy_over_the_wurtzite_phase_meV_per_formula_unit": {"layered hexagonal (held flat)": {"r²SCAN+rVV10": 219.7, "r²SCAN": 229.3, "PBEsol": 180.9, "LDA": 175.9, "HSE06": 221.3, "methods_agree_on_the_sign": "yes"}}, "lowest_of_these": {"r²SCAN+rVV10": "wurtzite", "r²SCAN": "wurtzite", "PBEsol": "wurtzite", "LDA": "wurtzite", "HSE06": "wurtzite"}, "changes": {"from": "Al0.75Sc0.25N with O on 6.25% of the anion sites and compensating vacancies on 2.08% of the cation sites, as a (0001) film at 0% biaxial strain", "the layered hexagonal (held flat) phase's energy over the wurtzite phase's, in meV per formula unit": {"r²SCAN+rVV10": -63.2, "r²SCAN": -62.5, "PBEsol": -60.8, "LDA": -63.1, "HSE06": -62.5, "methods_agree_on_the_sign": "yes"}, "the wurtzite phase's gap, in eV": {"r²SCAN+rVV10": -0.07, "r²SCAN": -0.06, "PBEsol": -0.06, "LDA": -0.07, "HSE06": -0.05, "methods_agree_on_the_sign": "yes"}, "the wurtzite phase's last filled and first empty levels, in eV": {"HSE06": [0.03, -0.03]}}, "phases": {"wurtzite": {"search": "PET-MAD relaxed 17 starts, of which 17 kept this phase, and r²SCAN+rVV10 refined 1.", "r²SCAN+rVV10": {"a_A": 3.254, "c_A": 4.951, "c_over_a": 1.522, "mean_u": 0.3974, "least_and_most_buckling_of_a_column_A": [0.06, 0.63], "volume_per_cation_site_A3": 22.69, "by_element": {"Al": {"coordination": 4.0, "bond_A": 1.903, "bader_charge_e": 2.5}, "Sc": {"coordination": 4.1, "bond_A": 2.083, "bader_charge_e": 1.91}, "N": {"coordination": 3.8, "bond_A": 1.936, "bader_charge_e": -2.34}, "O": {"coordination": 2.7, "bond_A": 1.877, "bader_charge_e": -1.6}}, "mean_stress_in_the_plane_GPa": 3.3}, "r²SCAN": {"a_A": 3.257, "c_A": 4.964}, "PBEsol": {"a_A": 3.26, "c_A": 4.94}, "LDA": {"a_A": 3.235, "c_A": 4.89}, "gap_eV": {"r²SCAN+rVV10": 3.66, "r²SCAN": 3.68, "PBEsol": 3.19, "LDA": 3.17, "HSE06": 4.57}, "lowest_sites_found": [{"what": "cation vacancy", "bonded_sites": ["N", "O", "O", "O"]}, {"what": "O", "bonded_sites": ["Al", "Al", "Al", "vacancy"], "nearest_vacancy_A": 2.0}, {"what": "O", "bonded_sites": ["Al", "Sc", "Sc", "vacancy"], "nearest_vacancy_A": 2.0}, {"what": "O", "bonded_sites": ["Al", "Sc", "Sc", "vacancy"], "nearest_vacancy_A": 2.0}]}, "layered hexagonal (held flat)": {"r²SCAN+rVV10": {"a_A": 3.254, "c_A": 4.415, "c_over_a": 1.357, "mean_u": 0.5, "least_and_most_buckling_of_a_column_A": [0.0, 0.0], "volume_per_cation_site_A3": 20.24, "by_element": {"Al": {"coordination": 3.7, "bond_A": 1.871, "bader_charge_e": 2.52}, "Sc": {"coordination": 4.5, "bond_A": 2.049, "bader_charge_e": 1.87}, "N": {"coordination": 3.8, "bond_A": 1.909, "bader_charge_e": -2.35}, "O": {"coordination": 2.6, "bond_A": 1.87, "bader_charge_e": -1.61}}, "mean_stress_in_the_plane_GPa": -20.5}, "r²SCAN": {"a_A": 3.257, "c_A": 4.429}, "PBEsol": {"a_A": 3.26, "c_A": 4.402}, "LDA": {"a_A": 3.235, "c_A": 4.351}, "gap_eV": {"r²SCAN+rVV10": 2.27, "r²SCAN": 2.29, "PBEsol": 1.85, "LDA": 1.79, "HSE06": 3.1}, "last_filled_and_first_empty_levels'_shifts_from_the_wurtzite_phase_eV": {"HSE06": [1.12, -0.34]}}}, "r²SCAN+rVV10_structure_of_the_wurtzite_phase": {"cell_A": [[9.761, 0.0, 0.0], [0.0, 11.271, 0.0], [0.0, 0.0, 9.901]], "fractional_positions": {"Al": "0.9982 0.0019 0.0021; 0.1544 0.2493 0.0018; 0.9979 0.1629 0.2522; 0.1638 0.4138 0.2553; 0.9933 0.0003 0.5026; 0.1499 0.2515 0.5032; 0.9919 0.1671 0.7531; 0.1531 0.4138 0.7500; 0.9963 0.4982 0.9992; 0.0044 0.6690 0.2527; 0.1572 0.9174 0.2556; 0.9925 0.4980 0.5056; 0.1551 0.7528 0.5078; 0.9906 0.6637 0.7488; 0.1583 0.9196 0.7489; 0.3290 0.1750 0.2620; 0.5037 0.4105 0.2686; 0.5099 0.2460 0.5029; 0.5067 0.7543 0.9959; 0.5071 0.9201 0.2565; 0.5127 0.7520 0.5068; 0.5060 0.9145 0.7474; 0.8341 0.2480 0.0018; 0.6688 0.1611 0.2577; 0.6751 0.9974 0.5051; 0.8332 0.2495 0.5042; 0.6745 0.1653 0.7500; 0.8364 0.4166 0.7556; 0.6707 0.5030 0.9987; 0.8409 0.7486 0.0013; 0.8381 0.9178 0.2544; 0.6790 0.5024 0.5075; 0.8348 0.7498 0.5017; 0.6787 0.6713 0.7545; 0.8405 0.9143 0.7495", "Sc": "0.1628 0.7496 0.9871; 0.3315 0.0039 0.0029; 0.4997 0.2620 0.0006; 0.3323 0.9941 0.4835; 0.3256 0.1662 0.7340; 0.5051 0.4191 0.7318; 0.3330 0.6680 0.2516; 0.3250 0.4918 0.4811; 0.3342 0.6682 0.7319; 0.6757 0.9983 0.9927; 0.8367 0.4128 0.2423; 0.6685 0.6690 0.2399", "N": "0.9996 0.0018 0.1950; 0.1610 0.2502 0.1951; 0.9940 0.1626 0.4443; 0.1378 0.4072 0.4439; 0.9972 0.0047 0.6939; 0.1428 0.2547 0.6928; 0.9942 0.1650 0.9461; 0.0164 0.5081 0.1876; 0.1578 0.7582 0.1969; 0.9980 0.6628 0.4471; 0.1455 0.9109 0.4459; 0.9955 0.5007 0.6977; 0.1464 0.7558 0.7030; 0.9870 0.6544 0.9383; 0.1554 0.9265 0.9398; 0.3315 0.0042 0.2257; 0.5011 0.2464 0.2140; 0.3283 0.1837 0.4583; 0.5229 0.4101 0.4653; 0.3326 0.9830 0.6978; 0.5140 0.2394 0.6944; 0.3190 0.1804 0.9454; 0.3355 0.4859 0.2541; 0.4990 0.7661 0.1856; 0.3332 0.6845 0.4713; 0.5203 0.9109 0.4469; 0.3137 0.4893 0.6964; 0.5223 0.7535 0.6963; 0.5018 0.9111 0.9372; 0.6706 0.9991 0.2042; 0.8324 0.2345 0.1933; 0.6718 0.1615 0.4502; 0.8329 0.4143 0.4522; 0.6743 0.9991 0.7012; 0.8327 0.2522 0.6969; 0.6752 0.1743 0.9400; 0.8332 0.4147 0.9538; 0.6524 0.4907 0.1879; 0.8494 0.7570 0.1928; 0.6713 0.6647 0.4500; 0.8349 0.9143 0.4473; 0.6874 0.5116 0.6985; 0.8363 0.7528 0.6935; 0.6719 0.6687 0.9526; 0.8512 0.9068 0.9402", "O": "0.1305 0.4004 0.9351; 0.5275 0.4258 0.9333; 0.3498 0.6866 0.9402"}}, "run_times": ["one phase's search with PET-MAD, and its r²SCAN+rVV10 relaxations in our DFT code, 2 runs (95 atoms): 926 to 4,198 s each on 4 vCPUs (AMD EPYC).", "one phase's r²SCAN+rVV10 relaxations in our DFT code as a clamped film, with starts and steps from PET-MAD (95 atoms): 118 s on 8 vCPUs (Intel Xeon).", "one route's r²SCAN+rVV10 relaxations and elastic bands in our DFT code, with starts and steps from PET-MAD (95 atoms): 690 s on 8 vCPUs (AMD EPYC 9755).", "r²SCAN+rVV10 single points in our DFT code, with a search for lower electronic states and Bader charges (95 atoms): 441 s on 8 vCPUs (AMD EPYC 9755).", "the phases, bands and saddle relaxed again in r²SCAN, in our DFT code, with steps from PET-MAD (95 atoms): 392 s on 8 vCPUs (AMD EPYC 9755).", "r²SCAN single points in our DFT code, with a search for lower electronic states (95 atoms): 270 s on 8 vCPUs (AMD EPYC 9755).", "the phases, bands and saddle relaxed again in PBEsol, in our DFT code, with steps from PET-MAD (95 atoms): 334 s on 8 vCPUs (AMD EPYC 9755).", "PBEsol single points in our DFT code, with a search for lower electronic states (95 atoms): 59 s on 8 vCPUs (AMD EPYC 9755).", "the phases, bands and saddle relaxed again in LDA, in our DFT code, with steps from PET-MAD (95 atoms): 442 s on 8 vCPUs (AMD EPYC 9755).", "LDA single points in our DFT code, with a search for lower electronic states (95 atoms): 40 s on 8 vCPUs (AMD EPYC 9755).", "HSE06 single points in our DFT code, with a search for lower electronic states (95 atoms): 25 s on one H100."]}